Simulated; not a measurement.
{"formula": "Mg3Fe2O7", "space_group": "Cmc2_1", "property": "effective masses", "method": {"name": "r²SCAN+U without spin–orbit coupling or phonons, as the bare bands' conductivity masses, averaged over each edge's carriers at 300 K", "program": "The DFT code and BoltzTraP2 26.3.1"}, "notes": ["A carrier's mass is the harmonic mean over directions.", "The distance to the next band is the least at one k-point, among the states within 0.1 eV of the edge.", "The masses are averaged over magnetic domains.", "The moments are held in their order, which a real crystal may have lost at 300 K. Another order, even of nearly the same energy, can halve or double a heavy mass.", "These masses can depend strongly on the U, and with the same U two codes differed by a quarter in one of our tests. Real carriers in such a crystal may hop as small polarons, which are left out.", "The remaining notes are on the crystal's structure and ground state.", "In our tests on oxides, the gap in r²SCAN with a U missed measured ones by 0.5 eV on average, and was about as often too wide as too narrow.", "r²SCAN+U can choose the wrong magnetic order, or give one to a crystal that really has none."], "caution": "Some of these results are doubtful; see the notes after them.", "structure": {"cell": {"a": 17.212, "b": 5.037, "c": 5.397}, "sites": [["Mg", "4a", 0, 0.2392, 0], ["Mg", "8b", 0.1912, 0.2436, 0.1574], ["Fe", "8b", 0.1047, 0.248, 0.579], ["O", "4a", 0, 0.378, 0.6278], ["O", "8b", 0.0783, 0.0613, 0.2384], ["O", "8b", 0.1324, 0.4535, 0.8868], ["O", "8b", 0.2056, 0.129, 0.528]], "relaxed_in": "r²SCAN+U (U = 2.5 eV on Fe)", "starting_structure": "a calculated one from the Alexandria database"}, "values": {"electron_mass_mₑ": 17, "electron_masses_by_direction_mₑ": {"along c": 10, "along a": 17, "along b": 47}, "electron_density_of_states_mass_mₑ": 9.7, "effective_density_of_conduction_states_at_300_K_per_cm3": 7.6e+20, "distance_to_the_next_conduction_band_of_its_spin_eV": 0.0, "hole_mass_mₑ": 2.8, "hole_masses_by_direction_mₑ": {"along c": 1.4, "along a": 3.4, "along b": 13}, "hole_density_of_states_mass_mₑ": 3.2, "effective_density_of_valence_states_at_300_K_per_cm3": 1.4e+20, "distance_to_the_next_valence_band_of_its_spin_eV": 0.28}, "ground_state": {"method": "r²SCAN+U", "program": "dft", "energy_above_hull_meV_per_atom": 103, "magnetic_order": "antiferromagnetic"}, "notes_on_the_results": {"notes": ["The gap of these bands, 0.53 eV, is well under HSE06's, 1.50, but HSE06 can overstate the gaps of such compounds, so either may be the nearer.", "The real crystal may be a metal, without these band edges.", "The magnetic cell is twice as large as the crystal's primitive cell. That folds the bands, so the next band can be the same one, brought from another wavevector."], "on_the_method": {"known_error": "We have no test on magnets or on bands as narrow as its electrons', whose masses depend strongly on the functional and the U, and whose real carriers often hop as small polarons."}}, "run_times": {"this_property": ["r²SCAN+U single point with band energies, 7 runs (48 atoms, 96 k-points, spin-polarised): from 1.8 min (bands at 39 k-points) to 5.5 min (bands at 257 k-points) on 16 vCPUs (AMD EPYC), summing to 30 min.", "BoltzTraP2, band interpolation and Boltzmann transport (48 atoms, 8 bands, 483 irreducible k-points): 5 s on 4 vCPUs (AMD EPYC).", "Together these used 8.0 vCPU-hours."]}}